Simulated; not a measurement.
{"formula": "Fe2Ni2Ga", "space_group": "R-3m", "property": "electric field gradients and quadrupole couplings", "method": {"name": "r²SCAN", "program": "our DFT code", "known_error": "In our tests on 74 crystals, none a known magnet or with a U, 83 quadrupole couplings lay typically 10% from the measured ones, but small ones can be far off, and in four salts with nearly degenerate d orbitals Fe's Mössbauer splittings were mostly 1.6 to 3 times too large."}, "notes": ["The gradients are for atoms at rest. Vzz is the tensor's principal value of largest size. A coupling is the size of eQVzz/h, for the isotope's tabulated quadrupole moment Q (Stone, IAEA, INDC(NDS)-0833, 2021).", "The gradient at Ni is less sure than the known error says. In our repeats of gradients over 0.3 × 10²¹ V/m² that passed our other checks, our DFT code's and VASP's sizes differed by over a quarter at 17 of 48 sites of Ni and 12 of 44 of Ir, against 4% of all others.", "The gradients are those of the magnetic state, whose order, uneven filling of the orbitals or slight distortion can give a site a gradient or an asymmetry that the structure's symmetry forbids. Where it makes a site's atoms differ, the largest is given. An NQR line leaves out the hyperfine field of that order, which would split it.", "The remaining notes are on the crystal's structure and ground state.", "r²SCAN puts the magnetic metals Cr, Fe and Co too low in energy beside many of their compounds, so one that has been made can seem unstable, most of all where that element is among its competing phases.", "r²SCAN can give a metal moments that are too large, or that the real one lacks, and can choose the wrong order."], "caution": "Some of these results are doubtful; see the notes after them.", "structure": {"cell": {"a": 3.999, "c": 12.624}, "sites": [["Fe", "6c", 0, 0, 0.2019], ["Ni", "6c", 0, 0, 0.3993], ["Ga", "3a", 0, 0, 0]], "relaxed_in": "r²SCAN", "starting_structure": "a calculated one from the Alexandria database"}, "values": {"sites": {"Fe": {"Vzz_1e21_V_per_m2": 2.87, "asymmetry": 0.0}, "Ni": {"Vzz_1e21_V_per_m2": -1.67, "asymmetry": 0.01, "isotope": "61Ni", "quadrupole_coupling_size_MHz": 6.53, "highest_NQR_line_MHz": 3.26}, "Ga": {"Vzz_1e21_V_per_m2": 0.76, "asymmetry": 0.01, "Vzz_axis": "along c (towards a neighbouring Fe)", "isotope": "69Ga", "quadrupole_coupling_size_MHz": 3.13, "highest_NQR_line_MHz": 1.56}}}, "ground_state": {"method": "r²SCAN", "program": "our DFT code", "energy_above_hull_meV_per_atom": 50, "magnetic_order": "ferromagnetic"}, "notes_on_the_results": {"notes": ["By Löwdin's projections, Ga's p orbital along the axis of Vzz holds 1.00 electrons, and the two across it 1.01 each on average. These counts move charge from anions to cations, so they compare only between sites with like neighbours, and to about 0.03 electron. In our tests an imbalance of under 0.2 electron followed the gradient poorly.", "At Fe and Ni, a coarser mesh of k-points may change the gradient by up to a quarter, or by 0.04 × 10²¹ V/m² where it is small.", "The remaining notes are on the crystal's structure and ground state.", "The crystal's relaxation moved far from the starting structure.", "The crystal's relaxation began in space group C2/m with 5 atoms in the primitive cell, and ended within 0.03 Å of the higher symmetry of space group R-3m."]}, "run_times": {"this_property": ["Our DFT code, r²SCAN single point with electric field gradients, 2 runs (5 atoms, spin-polarised): 54 s (3,159 k-points) and 2.2 min (7,497 k-points) on 16 vCPUs (AMD EPYC).", "Our DFT code, r²SCAN single point (5 atoms, 1,470 k-points, spin-polarised): 48 s on 16 vCPUs (AMD EPYC).", "Together these used 63 vCPU-minutes."]}}